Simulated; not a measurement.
{"material": "amorphous Sb₄₄Te₅₆", "nominal_atomic_percent": {"Sb": 44.0, "Te": 56.0}, "how_its_cells_were_made": "A learned potential (a NEP) cooled 6 melts of about 100 atoms (starting temperature 1200 K) at 0.7 to 6.3 K/ps, under 0.3 GPa, and another, PET-MAD, annealed them. VASP, in r²SCAN+rVV10 without spin, then relaxed each glass's atoms and volume at 0 K. The melts were cooled under a load, which was chosen to bring six trial glasses near their measured densities. So fast a quench leaves more disorder than a real glass has, and the composition may really crystallise or unmix.", "cells": 6, "density": {"method": "The volume that VASP's r²SCAN+rVV10 gave after the learned potential's quench.", "known_error": "It was about 4% under the measured density in 32 chalcogenide glasses and films.", "g_per_cm3": 5.9}, "thermal_conductivity": {"method": "Calculated by the harmonic theory of Allen and Feldman, in r²SCAN+rVV10 without spin, by our plane-wave PAW DFT code. That relaxed each cell's atoms again at its volume, to 0.003 eV/Å, and found its force constants by perturbation theory, at 300 eV and Γ. They were interpolated to 4×4×4 wavevectors, with the long-ranged forces of the Born charges. Those forces are left out in cell 3, where the filled and empty levels at that k-point, which may be a defect's, lie within 0.5 eV, and the levels there are smeared by 0.05 eV. A mode's diffusivity sums its couplings to the others by the heat flux, and we gave that sum's delta function a Gaussian's standard deviation of 0.26 to 0.27 meV, which is four spacings of the lower half of the modes. The modes have Bose–Einstein statistics, and the structure is frozen at every temperature. Anharmonicity, the long free paths of sound waves, any electrons' heat and a film's interfaces are left out.", "known_error": "It usually reads low, and it failed its check on changes. For about 35 chalcogenide glasses and films at room temperature, it gave a median of about 0.75 of the measured value, and 0.6 to 1.15 for eight in ten. Most bulk selenides read about 0.7, as did Ge₂Sb₂Te₅, the best-measured film, while one laboratory's films and two Te-rich glasses mostly read high. It followed the changes among bulk Ge–Ga–Se glasses, but among like tellurides it did worse than assuming none. Other temperatures are unchecked, and many such glasses soften or crystallise below 600 K.", "numerical_tests": "In tests on about ten chalcogenide cells, another k-point moved the value at 300 K by up to 4%, and the recommended 500 eV by about 1% at most. Leaving out the Born charges' forces lowered it by 2 to 6%. VASP's force constants, with our own sum, gave 7% more in one cell. Twice the atoms moved GeSe₂'s by −1 ± 3%.", "cautions": ["Some of these results are doubtful; see the notes after them."], "at_300_k_w_per_m_k": 0.165, "its_standard_error_over_the_cells": 0.005, "by_cell_at_300_k_w_per_m_k": {"1": 0.176, "2": 0.18, "3": 0.159, "4": 0.157, "5": 0.164, "6": 0.151}, "thermal_diffusivity_at_300_k_mm2_per_s": 0.143, "by_temperature_w_per_m_k": {"100 K": 0.153, "150 K": 0.16, "200 K": 0.163, "250 K": 0.164, "300 K": 0.165, "400 K": 0.165, "500 K": 0.166, "600 K": 0.166}, "notes_on_the_results": {"cautions": ["In cell 2, some interpolated modes away from Γ are imaginary, and are left out."]}}, "minimum_thermal_conductivity": {"method": "Cahill and Pohl's formula, for comparison, with the speeds of sound from Voigt's averages of VASP's r²SCAN+rVV10 elastic constants. For those a learned potential proposed how the ions follow a strain.", "known_error": "It reads high. For about 35 chalcogenides, the value at 300 K was a median 1.3 times the measured one, and 1.1 to 2.1 for eight in ten. Such cells' Young's moduli average about 14% under the measured ones, so the speeds are probably a little low.", "longitudinal_and_transverse_speeds_km_per_s": [2.23, 1.17], "at_300_k_w_per_m_k": 0.23, "at_high_temperature_w_per_m_k": 0.24}, "thermodynamics": {"method": "Our harmonic sums over the same r²SCAN+rVV10 modes of our DFT code, at constant volume.", "known_error": "They weren't checked against measurements. They leave out anharmonicity, expansion, the glass transition and the configurational entropy.", "heat_capacity_j_per_g_k": {"100 K": 0.17, "150 K": 0.185, "200 K": 0.191, "250 K": 0.194, "300 K": 0.196, "400 K": 0.197, "500 K": 0.198, "600 K": 0.198}, "vibrational_entropy_at_300_k_j_per_k_and_mole_of_atoms": 50.7, "zero_point_energy_mev_per_atom": 16.7}, "vibrations": {"method": "Our sums over the same harmonic r²SCAN+rVV10 modes and Allen–Feldman diffusivities of our DFT code, with the cells pooled. A participation ratio is 1 where all atoms share a mode's energy equally.", "known_error": "They weren't checked against measurements. In four cells of various glasses, VASP's wavenumbers agreed within about 5 cm⁻¹ (root mean square). So small a cell describes the lowest band poorly, and overstates a localised mode's participation ratio.", "columns": ["per cent of the modes", "their mean diffusivity in mm²/s", "per cent of the conductivity at 300 K", "their mean participation ratio at Γ", "per cent of the infrared intensity at Γ, by the Born charges of cells 1, 2, 4, 5 and 6"], "by_wavenumber_per_cm": {"0 to 20": [3.6, 0.501, 13.0, 0.48, 1.3], "20 to 40": [13.4, 0.277, 26.5, 0.51, 5.7], "40 to 60": [17.7, 0.191, 24.1, 0.52, 10.4], "60 to 80": [15.6, 0.138, 15.3, 0.45, 14.7], "80 to 100": [9.7, 0.087, 5.9, 0.27, 16.6], "100 to 120": [7.2, 0.071, 3.6, 0.19, 18.8], "120 to 140": [9.5, 0.069, 4.6, 0.25, 16.7], "140 to 160": [14.2, 0.054, 5.3, 0.29, 11.3], "160 to 180": [8.7, 0.03, 1.8, 0.18, 4.4], "180 to 200": [0.3, 0.001, 0.0, 0.03, 0.1]}}, "dielectric_response": {"method": "Perturbation theory in r²SCAN+rVV10 by our DFT code, on one shifted k-point, with the ions' part from the harmonic modes at Γ. One soft mode can dominate that part in a cell, so these are medians over cells 1, 2, 4, 5 and 6.", "known_error": "These weren't checked against measurements, and defect levels in a quenched cell's gap can inflate them. In 99 chalcogenide cells the electronic constant was a median 6% above that of a method in VASP, and the static one 9%. In cells 1, 2, 4, 5 and 6, the program warned that the k-points may be too few for this response.", "electronic_dielectric_constant": 22.5, "static_dielectric_constant": 53.7, "mean_born_charges_e": {"Sb": 2.91, "Te": -2.29}}, "notes_on_the_results": {"remarks": ["5 of the 6 melts showed Bragg peaks at first, and ended amorphous only when cooled again, faster."]}, "run_times": ["r²SCAN+rVV10 relaxation, perturbation theory with a field and Allen–Feldman sums in our DFT code, 5 runs (100 atoms): 3,216 to 3,849 s each on 16 vCPUs (AMD EPYC).", "r²SCAN+rVV10 relaxation, perturbation theory and Allen–Feldman sums in our DFT code (100 atoms): 3,367 s on 16 vCPUs (AMD EPYC)."]}